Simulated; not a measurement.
{"formula": "SrTcO4I", "space_group": "C2/m", "property": "spin–orbit splittings at the band edges", "method": {"name": "r²SCAN with spin–orbit coupling", "program": "dft", "known_error": "In our tests on 11 semiconductors with no atom heavier than tellurium, r²SCAN's split-off energies were typically 5% under the measured ones (in Carrier and Wei, arXiv:cond-mat/0403409), while its gaps are usually too narrow, and its spin splittings have had only one test against measurement (Sakano et al., arXiv:1205.3005)."}, "notes": ["The bands, and so the gap, were made self-consistent with spin–orbit coupling, with no atom moved.", "The crystal has an inversion, which with time reversal keeps every level twofold, so no band's spins are split.", "Coordinates of k are in the reciprocal axes of the conventional cell.", "The remaining notes are on the crystal's structure and ground state.", "The gap in r²SCAN+rVV10 is typically 20 to 30% too narrow, by our tests.", "With spin–orbit coupling a gap in r²SCAN+rVV10 is usually too narrow, so it needn't be nearer the real one than the gap without."], "caution": "The crystal's structure or ground state is in some doubt; see the notes after the results.", "structure": {"cell": {"a": 11.392, "b": 7.416, "c": 8.568, "beta": 116.27}, "sites": [["Sr", "4i", 0.2284, 0, 0.1868], ["Tc", "4i", 0.3956, 0, 0.7253], ["O", "4i", 0.3569, 0, 0.5077], ["O", "4i", 0.4373, 0, 0.153], ["O", "8j", 0.1697, 0.3143, 0.2245], ["I", "4i", 0.0523, 0, 0.7696]], "relaxed_in": "r²SCAN+rVV10", "starting_structure": "a calculated one from the Alexandria database"}, "values": {"r²SCAN_gap_without_the_coupling_eV": 1.51, "r²SCAN_gap_with_the_coupling_eV": 1.34, "valence_top_at": "Γ", "conduction_bottom_at": "zone-boundary point k = (1, 0, 0)", "valence_spin_splitting_meV": 0, "valence_spin_splitting_coefficient_α_eV_Å": 0, "conduction_spin_splitting_meV": 0, "conduction_spin_splitting_coefficient_α_eV_Å": 0}, "ground_state": {"method": "r²SCAN+rVV10", "program": "dft", "energy_above_hull_meV_per_atom": 27, "magnetic_order": "none"}, "notes_on_the_results": {"notes": ["Without the coupling, the valence edge at the zone-boundary point k = (0.5, 0.5, 0) has three levels within 321 meV. With it, the second pair of levels there lies 267 meV lower than the first, and the third 426 meV lower. The closest fit to one threefold level has a split-off energy of 201 meV. That doesn't count as a value, since levels so far apart may be unrelated, and fit by chance.", "Without the coupling, the conduction edge isn't a threefold level that lies clear of the other bands, so it gets no split-off energy.", "The remaining notes are on the crystal's structure and ground state.", "The crystal's relaxation moved far from the starting structure."]}, "run_times": {"this_property": ["r²SCAN single point (14 atoms, 36 k-points): 20 s on 4 vCPUs (Intel Xeon).", "r²SCAN single point (14 atoms, 144 k-points): 15 s on 16 vCPUs (Intel Xeon).", "r²SCAN single point with band energies (14 atoms, 36 k-points, bands at 69 k-points): 13 s on 16 vCPUs (Intel Xeon).", "r²SCAN single point with band energies (14 atoms, 36 k-points, bands at 22 k-points): 23 s on 4 vCPUs (Intel Xeon).", "r²SCAN+SOC single point with band energies (14 atoms, 36 k-points, with a search for the band edges over many further k-points): 20 s on 16 vCPUs (Intel Xeon).", "Together these used 16 vCPU-minutes."]}}